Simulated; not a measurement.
{"series": "Sc(cyclo[CCHCHCHCH])* → Sc* + cyclo[CCHCHCHCH]* on Al₃Sc(111)", "what_changes": "the layer that covers the face", "about": "These values are gathered from the members' own records, and the series may have further members that aren't given here. A pair of members is compared in the methods that have both. The methods disagree on it if two put it in opposite orders, each by more than any stated margin, and it's otherwise too close to tell if one is within that margin. Signs are counted likewise. A percentage is null where the mean size is within the margin. Agreement between methods doesn't show that they're right.", "quantities": [{"quantity": "the top above the reactants, in eV", "methods_and_checks": ["Plane-wave PAW DFT. rev-vdW-DF2 made the structures and vibrations, from starts that learned potentials proposed, and r²SCAN+rVV10, optB88-vdW and RPBE are single points on those structures. optB88-vdW is close kin to rev-vdW-DF2, so their agreement shows little. RPBE has no dispersion, so it binds large fragments too weakly, to the slab and to each other. A star marks what is adsorbed. Energies are electronic, with no zero-point energy unless they say so. PET-MAD ran with D3 dispersion. A covered cell keeps its whole layer, and no barrier to getting through that is counted. Against 15 barriers of small molecules on Ru, Rh, Ir and NiAl, derived from measurements (three are those of functionals that match molecular beams, one of them RPBE), the mean absolute error was 0.41 eV (46% of the mean size) in rev-vdW-DF2, 0.50 (55%) in r²SCAN+rVV10, 0.35 (39%) in optB88-vdW and 0.16 (18%) in RPBE. On average rev-vdW-DF2 put the 7 from the gas 0.56 eV (77%) too low, the 5 splittings on the surface 0.29 eV (31%) too low and the 3 recombinations 0.28 eV (22%) too high. In rev-vdW-DF2, 29 differences between them of over 0.2 eV (0.87 on average) were 58% off, and 86% had the right sign. So rev-vdW-DF2 missed our pass mark (0.2 eV and 25%, with differences under 50% off and 85% right in sign). RPBE met it. Trends between faces are barely tested. No measured case had a halogen, a precursor or a large ligand, or was on Mo or a silicide. That check is of clean faces. Among spectators only two values were checked, water's binding among O on Ru and CO's barrier to burning among O on Rh (with 0.44 of a layer, against the measured 0.5), and the mean absolute error was 0.18 eV (20% of the mean size) in rev-vdW-DF2, 0.33 (37%) in r²SCAN+rVV10, 0.18 (21%) in optB88-vdW and 0.27 (30%) in RPBE. These are too few for a pass."], "members": [{"member": "none", "rev-vdW-DF2": 1.77, "r²SCAN+rVV10": 2.02, "optB88-vdW": 1.75, "RPBE": 1.96}, {"member": "N*, 12 in the cell, or 10.3 a nm²", "note": "Its own record lists doubts. ", "rev-vdW-DF2": 1.25, "r²SCAN+rVV10": 1.19, "optB88-vdW": 1.2, "RPBE": 1.39}, {"member": "Al*, 16 in the cell, or 13.8 a nm²", "note": "Its own record lists doubts.", "rev-vdW-DF2": 2.41, "r²SCAN+rVV10": 2.5, "optB88-vdW": 2.49, "RPBE": 2.7}], "agreement": {"margin": 0.05, "all methods but RPBE": {"on_each_member's_sign": {"agree": 3, "disagree": 0}, "on_each_pair's_order": {"agree": 3, "disagree": 0}}, "all methods": {"on_each_member's_sign": {"agree": 3, "disagree": 0}, "on_each_pair's_order": {"agree": 3, "disagree": 0}}, "r²SCAN+rVV10 against rev-vdW-DF2": {"on_each_member's_sign": {"agree": 3, "disagree": 0}, "on_each_pair's_order": {"agree": 3, "disagree": 0}, "mean_difference": 0.0933, "mean_absolute_difference_as_percent_of_the_mean_size": 7.4, "mean_absolute_difference_in_changes_between_members_as_percent_of_their_mean_size": 26.7}, "optB88-vdW against rev-vdW-DF2": {"on_each_member's_sign": {"agree": 3, "disagree": 0}, "on_each_pair's_order": {"agree": 3, "disagree": 0}, "mean_difference": 0.00333, "mean_absolute_difference_as_percent_of_the_mean_size": 2.8, "mean_absolute_difference_in_changes_between_members_as_percent_of_their_mean_size": 11.2}, "RPBE against rev-vdW-DF2": {"on_each_member's_sign": {"agree": 3, "disagree": 0}, "on_each_pair's_order": {"agree": 3, "disagree": 0}, "mean_difference": 0.207, "mean_absolute_difference_as_percent_of_the_mean_size": 11.4, "mean_absolute_difference_in_changes_between_members_as_percent_of_their_mean_size": 12.9}}}]}